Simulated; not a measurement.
{"formula": "Rb2Mg(SO4)2·6H2O", "space_group": "P2_1/c", "property": "electric field gradients and quadrupole couplings", "method": {"name": "r²SCAN", "program": "dft", "known_error": "In our tests on 74 crystals, 83 quadrupole couplings of various elements lay typically 10% from the measured ones, and within 25% four times in five, though small ones can be far off."}, "notes": ["The gradients are for atoms at rest. Vzz is the tensor's principal value of largest size. A coupling is the size of eQVzz/h, for the isotope's tabulated quadrupole moment Q (Stone, IAEA, INDC(NDS)-0833, 2021). A site's number counts its element's sites in the structure's order.", "Our tests had no ²H. Where water or a CH₃, NH₃ or NH₄ group turns, a measured coupling is an average, and can be far smaller.", "The remaining notes are on the crystal's structure and ground state.", "The gap in r²SCAN is typically 20 to 30% too narrow, by our tests."], "caution": "Some of these results are doubtful; see the notes after them.", "structure": {"cell": {"a": 6.224, "b": 12.393, "c": 9.177, "beta": 105.71}, "sites": [["Rb", "4e", 0.343, 0.1514, 0.6292], ["Mg", "2a", 0, 0, 0], ["H", "4e", 0.013, 0.6869, 0.6485], ["H", "4e", 0.0754, 0.5976, 0.7728], ["H", "4e", 0.0871, 0.127, 0.2428], ["H", "4e", 0.3193, 0.0932, 0.2157], ["H", "4e", 0.3269, 0.6428, 0.5256], ["H", "4e", 0.3416, 0.5602, 0.401], ["S", "4e", 0.2726, 0.6383, 0.0973], ["O", "4e", 0.017, 0.1115, 0.8308], ["O", "4e", 0.0601, 0.6764, 0.1247], ["O", "4e", 0.1626, 0.1104, 0.1649], ["O", "4e", 0.2268, 0.5747, 0.9562], ["O", "4e", 0.2955, 0.5673, 0.4944], ["O", "4e", 0.3944, 0.5686, 0.2252], ["O", "4e", 0.4163, 0.7323, 0.0885]], "relaxed_in": "r²SCAN", "starting_structure": "a measured one from the Crystallography Open Database"}, "values": {"sites": {"Rb": {"Vzz_1e21_V_per_m2": 1.39, "asymmetry": 0.94, "isotope": "87Rb", "quadrupole_coupling_size_MHz": 4.49, "highest_NQR_line_MHz": 2.55}, "Mg": {"Vzz_1e21_V_per_m2": -0.97, "asymmetry": 0.5, "Vzz_axis": "towards a neighbouring O", "isotope": "25Mg", "quadrupole_coupling_size_MHz": 4.68, "highest_NQR_line_MHz": 1.34}, "H1": {"Vzz_1e21_V_per_m2": 3.3, "asymmetry": 0.11, "isotope": "2H", "quadrupole_coupling_size_MHz": 0.228, "highest_NQR_line_MHz": 0.177}, "H2": {"Vzz_1e21_V_per_m2": 3.25, "asymmetry": 0.11, "isotope": "2H", "quadrupole_coupling_size_MHz": 0.224, "highest_NQR_line_MHz": 0.175}, "H3": {"Vzz_1e21_V_per_m2": 3.5, "asymmetry": 0.11, "isotope": "2H", "quadrupole_coupling_size_MHz": 0.242, "highest_NQR_line_MHz": 0.188}, "H4": {"Vzz_1e21_V_per_m2": 3.27, "asymmetry": 0.12, "isotope": "2H", "quadrupole_coupling_size_MHz": 0.226, "highest_NQR_line_MHz": 0.176}, "H5": {"Vzz_1e21_V_per_m2": 3.28, "asymmetry": 0.13, "isotope": "2H", "quadrupole_coupling_size_MHz": 0.227, "highest_NQR_line_MHz": 0.178}, "H6": {"Vzz_1e21_V_per_m2": 3.43, "asymmetry": 0.13, "isotope": "2H", "quadrupole_coupling_size_MHz": 0.237, "highest_NQR_line_MHz": 0.185}, "S": {"Vzz_1e21_V_per_m2": -0.68, "asymmetry": 0.66, "isotope": "33S", "quadrupole_coupling_size_MHz": 1.14, "highest_NQR_line_MHz": 0.611}, "O1": {"Vzz_1e21_V_per_m2": -12.8, "asymmetry": 0.79, "isotope": "17O", "quadrupole_coupling_size_MHz": 7.95, "highest_NQR_line_MHz": 2.18}, "O2": {"Vzz_1e21_V_per_m2": 13.7, "asymmetry": 0.11, "isotope": "17O", "quadrupole_coupling_size_MHz": 8.48, "highest_NQR_line_MHz": 2.54}, "O3": {"Vzz_1e21_V_per_m2": -13.0, "asymmetry": 0.84, "isotope": "17O", "quadrupole_coupling_size_MHz": 8.02, "highest_NQR_line_MHz": 2.18}, "O4": {"Vzz_1e21_V_per_m2": 13.5, "asymmetry": 0.06, "isotope": "17O", "quadrupole_coupling_size_MHz": 8.34, "highest_NQR_line_MHz": 2.5}, "O5": {"Vzz_1e21_V_per_m2": -13.2, "asymmetry": 0.75, "isotope": "17O", "quadrupole_coupling_size_MHz": 8.2, "highest_NQR_line_MHz": 2.26}, "O6": {"Vzz_1e21_V_per_m2": 13.5, "asymmetry": 0.12, "isotope": "17O", "quadrupole_coupling_size_MHz": 8.36, "highest_NQR_line_MHz": 2.5}, "O7": {"Vzz_1e21_V_per_m2": 13.4, "asymmetry": 0.09, "isotope": "17O", "quadrupole_coupling_size_MHz": 8.3, "highest_NQR_line_MHz": 2.48}}}, "ground_state": {"method": "r²SCAN", "program": "dft", "energy_above_hull_meV_per_atom": 0, "magnetic_order": "none"}, "notes_on_the_results": {"notes": ["Where the asymmetry is near 1, Vzz's sign and axis say little."]}, "run_times": {"this_property": ["r²SCAN single point with electric field gradients (62 atoms, 60 k-points): 20 s on 16 vCPUs (AMD EPYC)."]}}